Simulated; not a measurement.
{"formula": "Mg3AgAu", "space_group": "Pm-3m", "property": "Bader charges", "method": {"name": "r²SCAN, with Bader's analysis of the density", "program": "our DFT code", "known_error": "In our tests on over 100 crystals, our DFT code's and VASP's mean charges of an element differed by 0.01 e in the median, and by about 0.3 e at most, in perchlorates, where our DFT code's match a calculation with all the electrons."}, "notes": ["Sites are numbered by element in the order of the structure's list, and are given only where an element's atoms differ by 0.05 e or more.", "A Bader charge is not an oxidation state: in a salt it's usually smaller, and in an alloy it also counts how the atoms share the space.", "Our own script averages the atoms' charges, and gives any maximum of the density on a bond between two like atoms of a non-metal or metalloid to those atoms.", "Electrons between the atoms, as in an electride, count as an atom's unless the density has a maximum there.", "The values leave out spin–orbit coupling."], "values": {"mean_charges_e": {"Mg": 1.44, "Ag": -1.72, "Au": -2.59}, "charges_of_unlike_sites_e": {"Mg1": 0.7, "Mg2": 1.53}, "mean_basin_volumes_Å3": {"Mg": 7.6, "Ag": 32.7, "Au": 39.4}}, "structure": {"cell": {"a": 6.579}, "sites": [["Mg", "1a", 0, 0, 0], ["Mg", "8g", 0.2644, 0.2644, 0.2644], ["Ag", "3d", 0.5, 0, 0], ["Au", "3c", 0, 0.5, 0.5]], "relaxed_in": "r²SCAN", "starting_structure": "a calculated one from the Alexandria database"}, "ground_state": {"method": "r²SCAN", "program": "our DFT code", "energy_above_hull_meV_per_atom": 48, "magnetic_order": "none"}, "run_times": {"this_property": ["Our DFT code, r²SCAN single point with Bader charges (15 atoms, 500 k-points): 48 s on 4 vCPUs (Intel Xeon)."]}}